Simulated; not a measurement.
{"formula": "NbMnP", "space_group": "P-62m", "property": "magnetic ground state among collinear orders", "method": {"name": "r²SCAN", "program": "dft", "known_error": "On metals of V to Ni other than oxides and halides in our tests, it told rightly whether a magnet has a net moment or is an antiferromagnet in 82 of 96, made strong magnets' net moments 14% too large on average, and gave moments to 13 of 22 that have no magnetic order. Its competing phases and elements may have used any of our builds. Put on one zero, their energies agreed within 0.13 meV per atom in nine of ten, but about one magnetic run in fifty ended in another state."}, "notes": ["The moments are spins alone, and a site's is that within a sphere whose radius is about 0.4 of its atom's shortest bond.", "The polarisation is averaged over about 0.1 eV.", "Moments that are too large can reverse the polarisation's sign, as they do in iron.", "In our tests r²SCAN made most magnetic metals' net moments too large, a few by over half. A weak moment can be several times too large, and even a large one may not be real."], "caution": "Some of these results are doubtful; see the notes after them.", "structure": {"cell": {"a": 6.362, "c": 3.493}, "sites": [["Nb", "3f", 0.409, 0, 0], ["Mn", "3g", 0.75, 0, 0.5], ["P", "1a", 0, 0, 0], ["P", "2d", "1/3", "2/3", 0.5]], "relaxed_in": "r²SCAN", "starting_structure": "a calculated one from the Open Quantum Materials Database"}, "values": {"magnetic_order": "ferrimagnetic", "kind_of_order_is_decided_in_this_method": true, "net_moment_μB_per_formula_unit": 0.8, "magnetisation_T": 0.23, "site_moments_μB": {"Nb": [0.01, -0.07], "Mn": [2.65, -2.73]}, "spin_polarisation_at_fermi_level_percent": 18, "list_of_orders": [{"order": "the ground state's order (spins opposed in 2/3 of the Mn–Mn pairs at 2.75 Å, none at 3.47 Å, 2/3 at 4.17 Å and none at 6.31 Å)", "energy_meV_per_magnetic_atom": -200}, {"order": "spins opposed in 2/3 of the Mn–Mn pairs at 2.75 Å, none at 3.47 Å, 2/3 at 4.17 Å and 2/3 at 6.31 Å", "energy_meV_per_magnetic_atom": -195}, {"order": "spins opposed in none of the Mn–Mn pairs at 2.75 Å, none at 3.47 Å, 2/3 at 4.17 Å and 2/3 at 6.31 Å", "energy_meV_per_magnetic_atom": -181}, {"order": "spins opposed in 2/3 of the Mn–Mn pairs at 2.75 Å, none at 3.47 Å, 1/3 at 4.17 Å and 2/3 at 6.31 Å", "energy_meV_per_magnetic_atom": -128}, {"order": "parallel spins (2.0 μB on Mn)", "energy_meV_per_magnetic_atom": 0}]}, "ground_state": {"method": "r²SCAN", "program": "dft", "energy_above_hull_meV_per_atom": 24}, "notes_on_the_results": {"notes": ["By their coarse meshes of k-points, the list's energies can be several meV off.", "The crystal lies 24 meV per atom above another structure of this formula, one from the Materials Project in space group Pnma.", "Spins are opposed in 2/3 of the Mn–Mn pairs at 2.75 Å and in none at 3.49 Å.", "This is the lowest state found from 16 collinear starts. The list's distances and energies, per Mn, are from rougher runs with fewer k-points, on the structure relaxed from parallel spins. With the two compared states relaxed and with the full k-points, this state lies 217 meV per Mn below parallel spins. The list leaves out further states, from −105 up.", "By our own fit to the orders' energies, the couplings compete. So a non-collinear order, which this search leaves out, is likely to be lower.", "In its magnetic order, a distortion strains the crystal by up to 0.2% and shifts atoms by up to 0.03 Å, which is averaged out in the structure that is given."]}}